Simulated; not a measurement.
{"formula": "Ba2V2Te2O11", "space_group": "P2_1/m", "property": "relaxed structure and ground state", "method": {"name": "vdW-DF2", "program": "VASP 6.6.1", "in_general": "The crystal is relaxed with density functional theory in VASP, a plane-wave PAW code, using vdW-DF2, a nonlocal van der Waals functional, with spin. DFT starts from a learned potential's guess (PET-MAD or PET-OMat) where that lies near the starting structure, and from the starting structure too where the guess goes far. A few collinear magnetic orders are tried wherever a moment survives, and the relaxation keeps the starting symmetry unless such an order lowers it. All this is at 0 K, for perfectly ordered crystals, without zero-point energy, spin–orbit coupling or a Hubbard U. VASP gives the energies, forces and stresses, and our own optimiser moves the atoms and the cell, with the stress corrected for the finite cutoff."}, "values": {"volume_Å3_per_atom": 17.54, "density_g_per_cm3": 4.5, "formation_energy_eV_per_atom": -2.447, "band_gap_eV": 3.12, "least_direct_gap_eV": 3.12, "magnetic_order": "none"}, "structure": {"cell": {"a": 7.711, "b": 7.865, "c": 9.851, "beta": 93.71}, "sites": [["Ba", "2e", 0.1336, 0.25, 0.36], ["Ba", "2e", 0.8608, 0.25, 0.9243], ["V", "2e", 0.3897, 0.25, 0.0773], ["V", "2e", 0.6831, 0.25, 0.5144], ["Te", "4f", 0.2855, 0.0343, 0.7398], ["O", "2e", 0.1931, 0.25, 0.6477], ["O", "2e", 0.3423, 0.25, 0.8928], ["O", "2e", 0.484, 0.25, 0.4344], ["O", "2e", 0.6155, 0.25, 0.118], ["O", "2e", 0.6732, 0.25, 0.6841], ["O", "4f", 0.0776, 0.52, 0.8194], ["O", "4f", 0.1964, 0.5684, 0.5474], ["O", "4f", 0.2981, 0.0749, 0.1441]], "relaxed_in": "vdW-DF2", "starting_structure": "a measured one from the Crystallography Open Database", "before_relaxation": {"space_group": "P2_1/m", "cell": {"a": 7.508, "b": 7.669, "c": 9.571, "beta": 93.57}, "sites": [["Ba", "2e", 0.128, 0.25, 0.3601], ["Ba", "2e", 0.8707, 0.25, 0.9299], ["V", "2e", 0.3898, 0.25, 0.077], ["V", "2e", 0.6846, 0.25, 0.5144], ["Te", "4f", 0.2884, 0.0362, 0.739], ["O", "2e", 0.1929, 0.25, 0.6481], ["O", "2e", 0.3382, 0.25, 0.8904], ["O", "2e", 0.4839, 0.25, 0.437], ["O", "2e", 0.6163, 0.25, 0.1204], ["O", "2e", 0.6766, 0.25, 0.6842], ["O", "4f", 0.0812, 0.5203, 0.8214], ["O", "4f", 0.1947, 0.5665, 0.5503], ["O", "4f", 0.2966, 0.0747, 0.1442]]}}, "measured": ["Measured at an unlisted temperature: a = 7.508 Å, b = 7.669 Å, c = 9.571 Å and β = 93.57° (Zhang et al., Inorganic Chemistry, 2010; COD 4317374). The relaxed volume is 8.4% larger. In the measured cell, the relaxed fractional coordinates put every atom within 0.09 Å of its measured place."], "notes_on_the_results": {"notes": ["Relaxed Ba₂V₂Te₂O₁₁: space group P2_1/m, 34 atoms in the primitive cell, 17.54 Å³ per atom, 4.50 g/cm³", "Neighbours: Ba1 has 10 O at 2.75 to 3.13 Å. Ba2 has 8 O at 2.69 to 3.12 Å. V1 and V2 have 4 O at 1.68 to 1.83 Å [VO₄ tetrahedron, angles 103 to 113°]. Te has 4 O at 1.88 to 2.29 Å. O1 has 2 Te at 2.03 Å (113° apart) and 1 Ba at 2.84 Å. O2 has 1 V at 1.83 Å and 2 Te at 2.29 Å. O3, O4 and O5 have 1 V at 1.68 to 1.76 Å and 1 Ba at 2.69 to 2.77 Å. O6 has 1 Te at 1.88 Å and 3 Ba (1 at 2.93, 1 at 2.95 and 1 at 3.12 Å). O7 has 1 V at 1.83 Å, 1 Te at 2.13 Å (V–O–Te 117°) and 2 Ba at 3.11 and 3.13 Å. O8 has 1 V at 1.70 Å and 2 Ba at 2.89 and 2.90 Å. The shortest Ba–V distance is 3.52 Å.", "Formation energy: −2.447 eV per atom, from bcc Ba (space group Im-3m), bcc V (space group Im-3m), trigonal Te (space group P3_121) and O₂ molecules.", "Magnetism: no moments survive from a start with parallel spins.", "Band gap (vdW-DF2): 3.12 eV, direct, at the zone-boundary point k = (0.5, 0, −0.5). Here k is in the reciprocal axes of the conventional cell."]}, "run_times": {"this_calculation": ["The learned potential PET-OMat, first guess at the structure, which DFT may not use (34 atoms): 14 s on 4 vCPUs (Intel Xeon).", "VASP, vdW-DF2 single point, 2 runs (34 atoms): 4.1 min (8 k-points, spin-polarised, light settings) and 5.4 min (36 k-points) on 32 vCPUs (AMD EPYC).", "The learned potential PET-OMat, finite-difference Hessian to precondition DFT's relaxation (34 atoms): 16 s on 4 vCPUs (AMD EPYC).", "VASP, vdW-DF2 relaxation (34 atoms, 8 k-points, 6 steps): 9.7 min on 32 vCPUs (Intel Xeon).", "VASP, vdW-DF2 single point with band energies (34 atoms, 3×3×3 k-mesh, bands at 71 k-points): 20 min on 32 vCPUs (AMD EPYC).", "Together these used 21 vCPU-hours."]}}